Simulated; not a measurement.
{"material": "amorphous Sm₀.₇Si₀.₃O₁.₆₅ on 4H-SiC", "family": "amorphous insulators on GaN and silicon carbide", "design": {"channel": "4H-SiC", "host": "Sm", "guest": "Si", "share": 0.3, "nitrogen": 0}, "what": "one periodic stack of amorphous Sm₀.₇Si₀.₃O₁.₆₅ and 4H-SiC(0001), with two interfaces", "formula": "Sm26C120H24O73Si131", "method": "Quenched from the melt with the learned potential PET-MAD, and partly relaxed in r²SCAN (our DFT code) with the channel's inner planes held. The barriers use this stack's line-up, HSE06 edges for the channel, and dielectric-dependent PBE0 edges for the vibrating glass. The channel is two mirrored halves, whose backs are capped with hydrogen and face each other across a gap.", "check_against_measurements": {"summary": "Barriers for holes were compared with 18 photoemission values from three groups, mostly of simple oxides on GaN. A change of insulator within one group's values was 0.63 eV off, against 1.03 eV for predicting no change, but among the metal oxides alone it was hardly better than predicting no change. Barriers for electrons failed the same check (1.6 eV off, no better than no change), and oxynitrides, the interface's own dipole and the other properties are unchecked.", "properties": {"barrier for holes": {"bar": "missed, with an error in a change of 0.63 eV, where 0.5 was allowed and predicting no change gives 1.03", "least_change_taken_as_resolved": "0.65 eV"}}, "failed": {"barrier for electrons": "an error in a change of 1.63 eV, against a bar of 0.50 and 1.60 for predicting no change"}}, "known_limit": "Against 12 measured cases on GaN and SiC, ten of this method's conduction edges were within about 0.8 eV, as often high as low. MgO's was about 3 eV too low, and that of an oxide of Al and Ti 1.5 eV too high. So a change in the barrier for electrons between insulators was no better than predicting none. Where our DFT code holds a lanthanide's 4f shell in the core, it uses pslibrary's PAW files with an added f projector. That projector was set by agreement with VASP, so a repeat in VASP isn't wholly independent.", "caveats": ["The learned potential treated Sm as Y. DFT has Sm with its 4f shell in the core, so the edges leave out any 4f levels.", "By our own rule, a cell is partly crystallised if its cations' strongest Bragg peak is over half a perfect crystal's. Glassy ones have 0.15 to 0.4 of it, and some lie between.", "The hybrid's gaps of these glasses can miss those of real films by about 2 eV either way. Silica's is 9.9 eV against a measured 8.9 (Afanas'ev and Stesmans, 2000), and MgO's barriers on GaN are 2.3 eV for holes and 0.1 for electrons, against a measured 1.2 and 2.8 (Supardan and colleagues, 2019)."], "quench_ps": 13.8, "partly_crystallised": false, "strongest_bragg_peak_of_the_cations": 0.478, "barriers_ev": {"electrons": 0.654, "holes": 2.313}, "r2scan_gap_at_one_k_point_ev": 2.774, "largest_force_left_ev_angstrom": 0.039, "structure_from_learned_potential": {"lattice_angstrom": [[9.228, 5.328, 0.0], [-9.228, 5.328, 0.0], [0.0, 0.0, 44.818]], "sites_fractional": [["Si", 0.003, 0.5123, 0.6097], ["Si", 0.1657, 0.8332, 0.6112], ["Si", 0.9995, 0.0047, 0.6115], ["Si", 0.1648, 0.3413, 0.6128], ["Si", 0.3364, 0.6701, 0.6134], ["Si", 0.3339, 0.1689, 0.6122], ["Si", 0.5, 0.502, 0.6132], ["Si", 0.668, 0.8366, 0.6094], ["Si", 0.5012, 0.9985, 0.6128], ["Si", 0.6627, 0.3328, 0.6131], ["Si", 0.834, 0.6701, 0.6109], ["Si", 0.8331, 0.1705, 0.6105], ["C", 0.172, 0.6716, 0.5965], ["C", 0.3346, 0.0014, 0.5986], ["C", 0.1662, 0.1712, 0.5989], ["C", 0.3335, 0.5025, 0.5985], ["C", 0.5012, 0.8349, 0.5973], ["C", 0.499, 0.3349, 0.5979], ["C", 0.6672, 0.6691, 0.5978], ["C", 0.8349, 0.0044, 0.5966], ["C", 0.6655, 0.1676, 0.5982], ["C", 0.8303, 0.5015, 0.5974], ["C", 0.0, 0.8382, 0.5975], ["C", 0.9984, 0.3392, 0.5979], ["Si", 0.1682, 0.6676, 0.555], ["Si", 0.3338, 0.0002, 0.5559], ["Si", 0.1668, 0.1677, 0.5559], ["Si", 0.3333, 0.5003, 0.5561], ["Si", 0.4996, 0.8334, 0.5553], ["Si", 0.4997, 0.3336, 0.5558], ["Si", 0.6664, 0.6666, 0.5553], ["Si", 0.8337, 0.0007, 0.5547], ["Si", 0.6661, 0.1668, 0.5556], ["Si", 0.8321, 0.4998, 0.5553], ["Si", 0.9999, 0.8344, 0.5552], ["Si", 0.9998, 0.3345, 0.5553], ["C", 0.1667, 0.5, 0.5413], ["C", 0.3333, 0.8333, 0.5413], ["C", 0.1667, 1.0, 0.5413], ["C", 0.3333, 0.3333, 0.5413], ["C", 0.5, 0.6667, 0.5413], ["C", 0.5, 0.1667, 0.5413], ["C", 0.6667, 0.5, 0.5413], ["C", 0.8333, 0.8333, 0.5413], ["C", 0.6667, 1.0, 0.5413], ["C", 0.8333, 0.3333, 0.5413], ["C", 0.0, 0.6667, 0.5413], ["C", 0.0, 0.1667, 0.5413], ["Si", 0.1667, 0.5, 0.4991], ["Si", 0.3333, 0.8333, 0.4991], ["Si", 0.1667, 1.0, 0.4991], ["Si", 0.3333, 0.3333, 0.4991], ["Si", 0.5, 0.6667, 0.4991], ["Si", 0.5, 0.1667, 0.4991], ["Si", 0.6667, 0.5, 0.4991], ["Si", 0.8333, 0.8333, 0.4991], ["Si", 0.6667, 1.0, 0.4991], ["Si", 0.8333, 0.3333, 0.4991], ["Si", 0.0, 0.6667, 0.4991], ["Si", 0.0, 0.1667, 0.4991], ["C", 0.1667, 0.6667, 0.485], ["C", 0.3333, 0.0, 0.485], ["C", 0.1667, 0.1667, 0.485], ["C", 0.3333, 0.5, 0.485], ["C", 0.5, 0.8333, 0.485], ["C", 0.5, 0.3333, 0.485], ["C", 0.6667, 0.6667, 0.485], ["C", 0.8333, 0.0, 0.485], ["C", 0.6667, 0.1667, 0.485], ["C", 0.8333, 0.5, 0.485], ["C", 0.0, 0.8333, 0.485], ["C", 0.0, 0.3333, 0.485], ["Si", 0.1667, 0.6667, 0.4429], ["Si", 0.3333, 0.0, 0.4429], ["Si", 0.1667, 0.1667, 0.4429], ["Si", 0.3333, 0.5, 0.4429], ["Si", 0.5, 0.8333, 0.4429], ["Si", 0.5, 0.3333, 0.4429], ["Si", 0.6667, 0.6667, 0.4429], ["Si", 0.8333, 0.0, 0.4429], ["Si", 0.6667, 0.1667, 0.4429], ["Si", 0.8333, 0.5, 0.4429], ["Si", 0.0, 0.8333, 0.4429], ["Si", 0.0, 0.3333, 0.4429], ["C", 1.0, 0.5, 0.429], ["C", 0.1667, 0.8333, 0.429], ["C", 0.0, 0.0, 0.429], ["C", 0.1667, 0.3333, 0.429], ["C", 0.3333, 0.6667, 0.429], ["C", 0.3333, 0.1667, 0.429], ["C", 0.5, 0.5, 0.429], ["C", 0.6667, 0.8333, 0.429], ["C", 0.5, 1.0, 0.429], ["C", 0.6667, 0.3333, 0.429], ["C", 0.8333, 0.6667, 0.429], ["C", 0.8333, 0.1667, 0.429], ["Si", 1.0, 0.5, 0.3867], ["Si", 0.1667, 0.8333, 0.3867], ["Si", 0.0, 0.0, 0.3867], ["Si", 0.1667, 0.3333, 0.3867], ["Si", 0.3333, 0.6667, 0.3867], ["Si", 0.3333, 0.1667, 0.3867], ["Si", 0.5, 0.5, 0.3867], ["Si", 0.6667, 0.8333, 0.3867], ["Si", 0.5, 1.0, 0.3867], ["Si", 0.6667, 0.3333, 0.3867], ["Si", 0.8333, 0.6667, 0.3867], ["Si", 0.8333, 0.1667, 0.3867], ["C", 0.1667, 0.6667, 0.3727], ["C", 0.3333, 0.0, 0.3727], ["C", 0.1667, 0.1667, 0.3727], ["C", 0.3333, 0.5, 0.3727], ["C", 0.5, 0.8333, 0.3727], ["C", 0.5, 0.3333, 0.3727], ["C", 0.6667, 0.6667, 0.3727], ["C", 0.8333, 0.0, 0.3727], ["C", 0.6667, 0.1667, 0.3727], ["C", 0.8333, 0.5, 0.3727], ["C", 0.0, 0.8333, 0.3727], ["C", 0.0, 0.3333, 0.3727], ["H", 0.1667, 0.6667, 0.3488], ["H", 0.3333, 0.0, 0.3488], ["H", 0.1667, 0.1667, 0.3488], ["H", 0.3333, 0.5, 0.3488], ["H", 0.5, 0.8333, 0.3488], ["H", 0.5, 0.3333, 0.3488], ["H", 0.6667, 0.6667, 0.3488], ["H", 0.8333, 0.0, 0.3488], ["H", 0.6667, 0.1667, 0.3488], ["H", 0.8333, 0.5, 0.3488], ["H", 0.0, 0.8333, 0.3488], ["H", 0.0, 0.3333, 0.3488], ["Si", 0.0014, 0.5013, 0.0008], ["Si", 0.1678, 0.8338, 0.0014], ["Si", 0.9993, 0.9977, 0.9981], ["Si", 0.164, 0.3321, 0.0004], ["Si", 0.3367, 0.6692, 0.9989], ["Si", 0.3356, 0.1684, 0.9974], ["Si", 0.505, 0.4998, 0.999], ["Si", 0.6653, 0.8352, 0.9998], ["Si", 0.4995, 0.0029, 0.999], ["Si", 0.6721, 0.3338, 0.0011], ["Si", 0.837, 0.6649, 0.0051], ["Si", 0.8319, 0.1654, 0.9985], ["C", 0.1694, 0.6674, 0.014], ["C", 0.3326, 0.0017, 0.0133], ["C", 0.1666, 0.1652, 0.0126], ["C", 0.3361, 0.5003, 0.0126], ["C", 0.4999, 0.8351, 0.0138], ["C", 0.5013, 0.3332, 0.0133], ["C", 0.6679, 0.6674, 0.0137], ["C", 0.8344, 0.9994, 0.0132], ["C", 0.667, 0.1649, 0.0141], ["C", 0.8369, 0.4992, 0.0163], ["C", 0.0027, 0.8359, 0.015], ["C", 0.9985, 0.3337, 0.0137], ["Si", 0.1675, 0.6668, 0.0563], ["Si", 0.3334, 0.0007, 0.0558], ["Si", 0.1667, 0.1661, 0.0554], ["Si", 0.3341, 0.5001, 0.0556], ["Si", 0.5, 0.834, 0.0559], ["Si", 0.4994, 0.333, 0.0557], ["Si", 0.666, 0.6666, 0.0564], ["Si", 0.8336, 0.0002, 0.0556], ["Si", 0.6667, 0.1658, 0.0559], ["Si", 0.834, 0.4992, 0.0574], ["Si", 0.0011, 0.8349, 0.0569], ["Si", 0.9992, 0.3332, 0.056], ["C", 0.1667, 0.5, 0.0701], ["C", 0.3333, 0.8333, 0.0701], ["C", 0.1667, 1.0, 0.0701], ["C", 0.3333, 0.3333, 0.0701], ["C", 0.5, 0.6667, 0.0701], ["C", 0.5, 0.1667, 0.0701], ["C", 0.6667, 0.5, 0.0701], ["C", 0.8333, 0.8333, 0.0701], ["C", 0.6667, 1.0, 0.0701], ["C", 0.8333, 0.3333, 0.0701], ["C", 0.0, 0.6667, 0.0701], ["C", 0.0, 0.1667, 0.0701], ["Si", 0.1667, 0.5, 0.1124], ["Si", 0.3333, 0.8333, 0.1124], ["Si", 0.1667, 1.0, 0.1124], ["Si", 0.3333, 0.3333, 0.1124], ["Si", 0.5, 0.6667, 0.1124], ["Si", 0.5, 0.1667, 0.1124], ["Si", 0.6667, 0.5, 0.1124], ["Si", 0.8333, 0.8333, 0.1124], ["Si", 0.6667, 1.0, 0.1124], ["Si", 0.8333, 0.3333, 0.1124], ["Si", 0.0, 0.6667, 0.1124], ["Si", 0.0, 0.1667, 0.1124], ["C", 0.1667, 0.6667, 0.1264], ["C", 0.3333, 0.0, 0.1264], ["C", 0.1667, 0.1667, 0.1264], ["C", 0.3333, 0.5, 0.1264], ["C", 0.5, 0.8333, 0.1264], ["C", 0.5, 0.3333, 0.1264], ["C", 0.6667, 0.6667, 0.1264], ["C", 0.8333, 0.0, 0.1264], ["C", 0.6667, 0.1667, 0.1264], ["C", 0.8333, 0.5, 0.1264], ["C", 0.0, 0.8333, 0.1264], ["C", 0.0, 0.3333, 0.1264], ["Si", 0.1667, 0.6667, 0.1685], ["Si", 0.3333, 0.0, 0.1685], ["Si", 0.1667, 0.1667, 0.1685], ["Si", 0.3333, 0.5, 0.1685], ["Si", 0.5, 0.8333, 0.1685], ["Si", 0.5, 0.3333, 0.1685], ["Si", 0.6667, 0.6667, 0.1685], ["Si", 0.8333, 0.0, 0.1685], ["Si", 0.6667, 0.1667, 0.1685], ["Si", 0.8333, 0.5, 0.1685], ["Si", 0.0, 0.8333, 0.1685], ["Si", 0.0, 0.3333, 0.1685], ["C", 1.0, 0.5, 0.1825], ["C", 0.1667, 0.8333, 0.1825], ["C", 0.0, 0.0, 0.1825], ["C", 0.1667, 0.3333, 0.1825], ["C", 0.3333, 0.6667, 0.1825], ["C", 0.3333, 0.1667, 0.1825], ["C", 0.5, 0.5, 0.1825], ["C", 0.6667, 0.8333, 0.1825], ["C", 0.5, 1.0, 0.1825], ["C", 0.6667, 0.3333, 0.1825], ["C", 0.8333, 0.6667, 0.1825], ["C", 0.8333, 0.1667, 0.1825], ["Si", 1.0, 0.5, 0.2247], ["Si", 0.1667, 0.8333, 0.2247], ["Si", 0.0, 0.0, 0.2247], ["Si", 0.1667, 0.3333, 0.2247], ["Si", 0.3333, 0.6667, 0.2247], ["Si", 0.3333, 0.1667, 0.2247], ["Si", 0.5, 0.5, 0.2247], ["Si", 0.6667, 0.8333, 0.2247], ["Si", 0.5, 1.0, 0.2247], ["Si", 0.6667, 0.3333, 0.2247], ["Si", 0.8333, 0.6667, 0.2247], ["Si", 0.8333, 0.1667, 0.2247], ["C", 0.1667, 0.6667, 0.2388], ["C", 0.3333, 0.0, 0.2388], ["C", 0.1667, 0.1667, 0.2388], ["C", 0.3333, 0.5, 0.2388], ["C", 0.5, 0.8333, 0.2388], ["C", 0.5, 0.3333, 0.2388], ["C", 0.6667, 0.6667, 0.2388], ["C", 0.8333, 0.0, 0.2388], ["C", 0.6667, 0.1667, 0.2388], ["C", 0.8333, 0.5, 0.2388], ["C", 0.0, 0.8333, 0.2388], ["C", 0.0, 0.3333, 0.2388], ["H", 0.1667, 0.6667, 0.2627], ["H", 0.3333, 0.0, 0.2627], ["H", 0.1667, 0.1667, 0.2627], ["H", 0.3333, 0.5, 0.2627], ["H", 0.5, 0.8333, 0.2627], ["H", 0.5, 0.3333, 0.2627], ["H", 0.6667, 0.6667, 0.2627], ["H", 0.8333, 0.0, 0.2627], ["H", 0.6667, 0.1667, 0.2627], ["H", 0.8333, 0.5, 0.2627], ["H", 0.0, 0.8333, 0.2627], ["H", 0.0, 0.3333, 0.2627], ["O", 0.4386, 0.8768, 0.7739], ["Sm", 0.6186, 0.9106, 0.8053], ["Sm", 0.562, 0.3359, 0.9311], ["Sm", 0.2406, 0.9911, 0.9228], ["Si", 0.5743, 0.6506, 0.7473], ["Si", 0.6321, 0.4696, 0.8238], ["O", 0.6741, 0.771, 0.7727], ["Si", 0.0258, 0.4114, 0.7798], ["O", 0.1438, 0.8155, 0.9636], ["O", 0.2196, 0.131, 0.7694], ["O", 0.3618, 0.3854, 0.7085], ["Sm", 0.9797, 0.3867, 0.6806], ["Sm", 0.504, 0.8679, 0.9301], ["O", 0.034, 0.5276, 0.873], ["O", 0.105, 0.9612, 0.8159], ["O", 0.8363, 0.1555, 0.6483], ["O", 0.217, 0.8262, 0.8411], ["O", 0.6927, 0.3741, 0.8399], ["O", 0.979, 0.014, 0.6497], ["O", 0.153, 0.3316, 0.9641], ["Sm", 0.2536, 0.4793, 0.7307], ["O", 0.5191, 0.5062, 0.9611], ["O", 0.5116, 0.1489, 0.7624], ["O", 0.4888, 0.6965, 0.7235], ["O", 0.4087, 0.1848, 0.899], ["O", 0.6613, 0.5805, 0.7314], ["O", 0.497, 0.9787, 0.7151], ["O", 0.3617, 0.1168, 0.8406], ["O", 0.483, 0.451, 0.8391], ["O", 0.3292, 0.1642, 0.6488], ["Si", 0.5273, 0.0128, 0.7505], ["O", 0.6988, 0.0679, 0.7612], ["O", 0.0477, 0.2553, 0.7074], ["Si", 0.9984, 0.6669, 0.9511], ["O", 0.8572, 0.6617, 0.9684], ["O", 0.0125, 0.5438, 0.6458], ["Si", 0.1125, 0.1078, 0.7983], ["O", 0.9047, 0.1374, 0.884], ["O", 0.515, 0.5105, 0.6488], ["O", 0.0343, 0.7869, 0.6956], ["O", 0.4876, 0.0025, 0.963], ["O", 0.0063, 0.5284, 0.9635], ["O", 0.1396, 0.9968, 0.8761], ["Sm", 0.469, 0.1269, 0.6814], ["O", 0.43, 0.6616, 0.9011], ["Sm", 0.8348, 0.5309, 0.8793], ["Sm", 0.2023, 0.2195, 0.6805], ["O", 0.6427, 0.5524, 0.9016], ["O", 0.3169, 0.8568, 0.9054], ["Sm", 0.0133, 0.3326, 0.8557], ["O", 0.5873, 0.3077, 0.7087], ["O", 0.9985, 0.9525, 0.7381], ["O", 0.1758, 0.2393, 0.8221], ["O", 0.1766, 0.5682, 0.7858], ["O", 0.9782, 0.6873, 0.7819], ["O", 0.9026, 0.4072, 0.7583], ["Si", 0.7579, 0.9852, 0.8783], ["O", 0.714, 0.3259, 0.8983], ["O", 0.4337, 0.5167, 0.7661], ["Sm", 0.2683, 0.6863, 0.8706], ["O", 0.3434, 0.1703, 0.9607], ["Sm", 0.9927, 0.1589, 0.9332], ["Sm", 0.9067, 0.0936, 0.7404], ["O", 0.75, 0.6376, 0.8342], ["Sm", 0.4685, 0.323, 0.7449], ["Sm", 0.5072, 0.8192, 0.6822], ["Sm", 0.6579, 0.4989, 0.6822], ["Si", 0.1683, 0.0048, 0.74], ["Sm", 0.2926, 0.2626, 0.8676], ["O", 0.3413, 0.6703, 0.9622], ["O", 0.2404, 0.462, 0.8555], ["Sm", 0.213, 0.7911, 0.7912], ["O", 0.0968, 0.3184, 0.7667], ["O", 0.8479, 0.6719, 0.6479], ["Si", 0.8286, 0.0061, 0.6622], ["O", 0.1269, 0.5585, 0.7112], ["O", 0.5076, 0.9915, 0.6494], ["O", 0.4456, 0.7141, 0.8315], ["O", 0.8787, 0.5275, 0.6896], ["O", 0.1967, 0.2976, 0.907], ["O", 0.6929, 0.3469, 0.9659], ["O", 0.9428, 0.3452, 0.8112], ["Sm", 0.7114, 0.2716, 0.7914], ["O", 0.6158, 0.9966, 0.8871], ["O", 0.6428, 0.1025, 0.825], ["Sm", 0.5847, 0.6732, 0.866], ["Sm", 0.3278, 0.4879, 0.9355], ["O", 0.2784, 0.1049, 0.714], ["Sm", 0.871, 0.7925, 0.7953], ["Sm", 0.5661, 0.1582, 0.8662], ["O", 0.6509, 0.3214, 0.6493], ["Sm", 0.7438, 0.7215, 0.9358], ["O", 0.1971, 0.8759, 0.7489], ["O", 0.1403, 0.8129, 0.6468], ["O", 0.7795, 0.9852, 0.6962], ["Sm", 0.3242, 0.4943, 0.8098], ["O", 0.7526, 0.8682, 0.9027], ["O", 0.6552, 0.8275, 0.9632], ["Si", 0.2071, 0.9719, 0.8459], ["O", 0.3535, 0.6833, 0.6492], ["O", 0.9601, 0.6915, 0.918], ["O", 0.9966, 0.9874, 0.9608], ["O", 0.1469, 0.3458, 0.649], ["Si", 0.9944, 0.6848, 0.6665], ["O", 0.6887, 0.8605, 0.6468], ["O", 0.74, 0.9014, 0.8469], ["Sm", 0.9927, 0.6425, 0.7319], ["O", 0.9414, 0.0364, 0.7907], ["O", 0.6176, 0.4253, 0.7893], ["O", 0.8393, 0.1625, 0.9626]]}, "structure_after_r2scan": {"lattice_angstrom": [[9.228, 5.328, 0.0], [-9.228, 5.328, 0.0], [0.0, 0.0, 44.818]], "sites_fractional": [["Si", 0.0029, 0.5103, 0.6092], ["Si", 0.166, 0.8317, 0.6101], ["Si", 0.9994, 0.0015, 0.6102], ["Si", 0.1651, 0.3385, 0.6125], ["Si", 0.3323, 0.6659, 0.6115], ["Si", 0.3351, 0.1668, 0.611], ["Si", 0.5, 0.5018, 0.6124], ["Si", 0.6672, 0.8337, 0.6086], ["Si", 0.5008, 0.9965, 0.6116], ["Si", 0.6639, 0.3321, 0.6125], ["Si", 0.8349, 0.6688, 0.6105], ["Si", 0.8323, 0.1674, 0.6099], ["C", 0.17, 0.6696, 0.5955], ["C", 0.3345, 0.9993, 0.5977], ["C", 0.1666, 0.1691, 0.5985], ["C", 0.3326, 0.4996, 0.5977], ["C", 0.5004, 0.8322, 0.5968], ["C", 0.4998, 0.3344, 0.5976], ["C", 0.6681, 0.6679, 0.5973], ["C", 0.8341, 0.002, 0.5962], ["C", 0.6659, 0.1664, 0.5978], ["C", 0.8306, 0.5002, 0.5971], ["C", 0.0001, 0.8362, 0.5968], ["C", 0.9981, 0.3368, 0.5979], ["Si", 0.1678, 0.6672, 0.5545], ["Si", 0.3338, 0.9996, 0.5555], ["Si", 0.167, 0.1674, 0.5557], ["Si", 0.333, 0.4995, 0.5557], ["Si", 0.4996, 0.8328, 0.555], ["Si", 0.5, 0.3337, 0.5557], ["Si", 0.6667, 0.6663, 0.5552], ["Si", 0.8334, 0.0003, 0.5545], ["Si", 0.6663, 0.1667, 0.5555], ["Si", 0.8321, 0.4996, 0.5552], ["Si", 0.9999, 0.8339, 0.5549], ["Si", 0.9997, 0.3342, 0.5554], ["C", 0.1667, 0.5, 0.5413], ["C", 0.3333, 0.8333, 0.5413], ["C", 0.1667, 1.0, 0.5413], ["C", 0.3333, 0.3333, 0.5413], ["C", 0.5, 0.6667, 0.5413], ["C", 0.5, 0.1667, 0.5413], ["C", 0.6667, 0.5, 0.5413], ["C", 0.8333, 0.8333, 0.5413], ["C", 0.6667, 1.0, 0.5413], ["C", 0.8333, 0.3333, 0.5413], ["C", 0.0, 0.6667, 0.5413], ["C", 0.0, 0.1667, 0.5413], ["Si", 0.1667, 0.5, 0.4991], ["Si", 0.3333, 0.8333, 0.4991], ["Si", 0.1667, 1.0, 0.4991], ["Si", 0.3333, 0.3333, 0.4991], ["Si", 0.5, 0.6667, 0.4991], ["Si", 0.5, 0.1667, 0.4991], ["Si", 0.6667, 0.5, 0.4991], ["Si", 0.8333, 0.8333, 0.4991], ["Si", 0.6667, 1.0, 0.4991], ["Si", 0.8333, 0.3333, 0.4991], ["Si", 0.0, 0.6667, 0.4991], ["Si", 0.0, 0.1667, 0.4991], ["C", 0.1667, 0.6667, 0.485], ["C", 0.3333, 0.0, 0.485], ["C", 0.1667, 0.1667, 0.485], ["C", 0.3333, 0.5, 0.485], ["C", 0.5, 0.8333, 0.485], ["C", 0.5, 0.3333, 0.485], ["C", 0.6667, 0.6667, 0.485], ["C", 0.8333, 0.0, 0.485], ["C", 0.6667, 0.1667, 0.485], ["C", 0.8333, 0.5, 0.485], ["C", 0.0, 0.8333, 0.485], ["C", 0.0, 0.3333, 0.485], ["Si", 0.1667, 0.6667, 0.4429], ["Si", 0.3333, 0.0, 0.4429], ["Si", 0.1667, 0.1667, 0.4429], ["Si", 0.3333, 0.5, 0.4429], ["Si", 0.5, 0.8333, 0.4429], ["Si", 0.5, 0.3333, 0.4429], ["Si", 0.6667, 0.6667, 0.4429], ["Si", 0.8333, 0.0, 0.4429], ["Si", 0.6667, 0.1667, 0.4429], ["Si", 0.8333, 0.5, 0.4429], ["Si", 0.0, 0.8333, 0.4429], ["Si", 0.0, 0.3333, 0.4429], ["C", 1.0, 0.5, 0.429], ["C", 0.1667, 0.8333, 0.429], ["C", 0.0, 0.0, 0.429], ["C", 0.1667, 0.3333, 0.429], ["C", 0.3333, 0.6667, 0.429], ["C", 0.3333, 0.1667, 0.429], ["C", 0.5, 0.5, 0.429], ["C", 0.6667, 0.8333, 0.429], ["C", 0.5, 1.0, 0.429], ["C", 0.6667, 0.3333, 0.429], ["C", 0.8333, 0.6667, 0.429], ["C", 0.8333, 0.1667, 0.429], ["Si", 1.0, 0.5, 0.3867], ["Si", 0.1667, 0.8333, 0.3867], ["Si", 0.0, 0.0, 0.3867], ["Si", 0.1667, 0.3333, 0.3867], ["Si", 0.3333, 0.6667, 0.3867], ["Si", 0.3333, 0.1667, 0.3867], ["Si", 0.5, 0.5, 0.3867], ["Si", 0.6667, 0.8333, 0.3867], ["Si", 0.5, 1.0, 0.3867], ["Si", 0.6667, 0.3333, 0.3867], ["Si", 0.8333, 0.6667, 0.3867], ["Si", 0.8333, 0.1667, 0.3867], ["C", 0.1667, 0.6667, 0.3727], ["C", 0.3333, 0.0, 0.3727], ["C", 0.1667, 0.1667, 0.3727], ["C", 0.3333, 0.5, 0.3727], ["C", 0.5, 0.8333, 0.3727], ["C", 0.5, 0.3333, 0.3727], ["C", 0.6667, 0.6667, 0.3727], ["C", 0.8333, 0.0, 0.3727], ["C", 0.6667, 0.1667, 0.3727], ["C", 0.8333, 0.5, 0.3727], ["C", 0.0, 0.8333, 0.3727], ["C", 0.0, 0.3333, 0.3727], ["H", 0.1667, 0.6667, 0.3488], ["H", 0.3333, 0.0, 0.3488], ["H", 0.1667, 0.1667, 0.3488], ["H", 0.3333, 0.5, 0.3488], ["H", 0.5, 0.8333, 0.3488], ["H", 0.5, 0.3333, 0.3488], ["H", 0.6667, 0.6667, 0.3488], ["H", 0.8333, 0.0, 0.3488], ["H", 0.6667, 0.1667, 0.3488], ["H", 0.8333, 0.5, 0.3488], ["H", 0.0, 0.8333, 0.3488], ["H", 0.0, 0.3333, 0.3488], ["Si", 0.9996, 0.4991, 0.0012], ["Si", 0.1654, 0.8308, 0.0025], ["Si", 0.9984, 0.9952, 0.9986], ["Si", 0.1583, 0.3267, 0.0003], ["Si", 0.3341, 0.6672, 0.9993], ["Si", 0.3331, 0.1679, 0.9982], ["Si", 0.5037, 0.498, 0.9994], ["Si", 0.6647, 0.8334, 0.001], ["Si", 0.4968, 0.0041, 0.9998], ["Si", 0.6732, 0.3327, 0.002], ["Si", 0.8355, 0.6633, 0.0053], ["Si", 0.8269, 0.162, 0.9991], ["C", 0.1679, 0.6651, 0.0146], ["C", 0.3294, 0.0003, 0.0139], ["C", 0.1647, 0.1636, 0.0132], ["C", 0.3329, 0.497, 0.0123], ["C", 0.4982, 0.8346, 0.0138], ["C", 0.5012, 0.3321, 0.0134], ["C", 0.6667, 0.6654, 0.0142], ["C", 0.8338, 0.9983, 0.0137], ["C", 0.6646, 0.1632, 0.0151], ["C", 0.8362, 0.4988, 0.0168], ["C", 0.0006, 0.8335, 0.0155], ["C", 0.9953, 0.3311, 0.0138], ["Si", 0.1672, 0.6663, 0.0565], ["Si", 0.3326, 0.0004, 0.0561], ["Si", 0.1662, 0.1656, 0.0556], ["Si", 0.3333, 0.4992, 0.0555], ["Si", 0.4996, 0.8341, 0.0559], ["Si", 0.4995, 0.3327, 0.0558], ["Si", 0.666, 0.6661, 0.0566], ["Si", 0.8337, 0.0001, 0.0558], ["Si", 0.6663, 0.1654, 0.0564], ["Si", 0.8341, 0.4992, 0.0576], ["Si", 0.0006, 0.8345, 0.057], ["Si", 0.9985, 0.3328, 0.056], ["C", 0.1667, 0.5, 0.0701], ["C", 0.3333, 0.8333, 0.0701], ["C", 0.1667, 1.0, 0.0701], ["C", 0.3333, 0.3333, 0.0701], ["C", 0.5, 0.6667, 0.0701], ["C", 0.5, 0.1667, 0.0701], ["C", 0.6667, 0.5, 0.0701], ["C", 0.8333, 0.8333, 0.0701], ["C", 0.6667, 1.0, 0.0701], ["C", 0.8333, 0.3333, 0.0701], ["C", 0.0, 0.6667, 0.0701], ["C", 0.0, 0.1667, 0.0701], ["Si", 0.1667, 0.5, 0.1124], ["Si", 0.3333, 0.8333, 0.1124], ["Si", 0.1667, 1.0, 0.1124], ["Si", 0.3333, 0.3333, 0.1124], ["Si", 0.5, 0.6667, 0.1124], ["Si", 0.5, 0.1667, 0.1124], ["Si", 0.6667, 0.5, 0.1124], ["Si", 0.8333, 0.8333, 0.1124], ["Si", 0.6667, 1.0, 0.1124], ["Si", 0.8333, 0.3333, 0.1124], ["Si", 0.0, 0.6667, 0.1124], ["Si", 0.0, 0.1667, 0.1124], ["C", 0.1667, 0.6667, 0.1264], ["C", 0.3333, 0.0, 0.1264], ["C", 0.1667, 0.1667, 0.1264], ["C", 0.3333, 0.5, 0.1264], ["C", 0.5, 0.8333, 0.1264], ["C", 0.5, 0.3333, 0.1264], ["C", 0.6667, 0.6667, 0.1264], ["C", 0.8333, 0.0, 0.1264], ["C", 0.6667, 0.1667, 0.1264], ["C", 0.8333, 0.5, 0.1264], ["C", 0.0, 0.8333, 0.1264], ["C", 0.0, 0.3333, 0.1264], ["Si", 0.1667, 0.6667, 0.1685], ["Si", 0.3333, 0.0, 0.1685], ["Si", 0.1667, 0.1667, 0.1685], ["Si", 0.3333, 0.5, 0.1685], ["Si", 0.5, 0.8333, 0.1685], ["Si", 0.5, 0.3333, 0.1685], ["Si", 0.6667, 0.6667, 0.1685], ["Si", 0.8333, 0.0, 0.1685], ["Si", 0.6667, 0.1667, 0.1685], ["Si", 0.8333, 0.5, 0.1685], ["Si", 0.0, 0.8333, 0.1685], ["Si", 0.0, 0.3333, 0.1685], ["C", 1.0, 0.5, 0.1825], ["C", 0.1667, 0.8333, 0.1825], ["C", 0.0, 0.0, 0.1825], ["C", 0.1667, 0.3333, 0.1825], ["C", 0.3333, 0.6667, 0.1825], ["C", 0.3333, 0.1667, 0.1825], ["C", 0.5, 0.5, 0.1825], ["C", 0.6667, 0.8333, 0.1825], ["C", 0.5, 1.0, 0.1825], ["C", 0.6667, 0.3333, 0.1825], ["C", 0.8333, 0.6667, 0.1825], ["C", 0.8333, 0.1667, 0.1825], ["Si", 1.0, 0.5, 0.2247], ["Si", 0.1667, 0.8333, 0.2247], ["Si", 0.0, 0.0, 0.2247], ["Si", 0.1667, 0.3333, 0.2247], ["Si", 0.3333, 0.6667, 0.2247], ["Si", 0.3333, 0.1667, 0.2247], ["Si", 0.5, 0.5, 0.2247], ["Si", 0.6667, 0.8333, 0.2247], ["Si", 0.5, 1.0, 0.2247], ["Si", 0.6667, 0.3333, 0.2247], ["Si", 0.8333, 0.6667, 0.2247], ["Si", 0.8333, 0.1667, 0.2247], ["C", 0.1667, 0.6667, 0.2388], ["C", 0.3333, 0.0, 0.2388], ["C", 0.1667, 0.1667, 0.2388], ["C", 0.3333, 0.5, 0.2388], ["C", 0.5, 0.8333, 0.2388], ["C", 0.5, 0.3333, 0.2388], ["C", 0.6667, 0.6667, 0.2388], ["C", 0.8333, 0.0, 0.2388], ["C", 0.6667, 0.1667, 0.2388], ["C", 0.8333, 0.5, 0.2388], ["C", 0.0, 0.8333, 0.2388], ["C", 0.0, 0.3333, 0.2388], ["H", 0.1667, 0.6667, 0.2627], ["H", 0.3333, 0.0, 0.2627], ["H", 0.1667, 0.1667, 0.2627], ["H", 0.3333, 0.5, 0.2627], ["H", 0.5, 0.8333, 0.2627], ["H", 0.5, 0.3333, 0.2627], ["H", 0.6667, 0.6667, 0.2627], ["H", 0.8333, 0.0, 0.2627], ["H", 0.6667, 0.1667, 0.2627], ["H", 0.8333, 0.5, 0.2627], ["H", 0.0, 0.8333, 0.2627], ["H", 0.0, 0.3333, 0.2627], ["O", 0.4578, 0.8659, 0.7719], ["Sm", 0.6412, 0.9067, 0.8044], ["Sm", 0.5666, 0.3291, 0.9325], ["Sm", 0.2284, 0.9856, 0.9253], ["Si", 0.5957, 0.6517, 0.7455], ["Si", 0.6474, 0.4638, 0.8215], ["O", 0.6971, 0.7842, 0.7677], ["Si", 0.0514, 0.4118, 0.7769], ["O", 0.1408, 0.8096, 0.9649], ["O", 0.2209, 0.1229, 0.7731], ["O", 0.3866, 0.378, 0.7047], ["Sm", 0.9765, 0.3787, 0.6805], ["Sm", 0.5127, 0.8743, 0.9329], ["O", 0.0522, 0.5157, 0.8773], ["O", 0.0941, 0.9527, 0.8178], ["O", 0.834, 0.1476, 0.6478], ["O", 0.179, 0.7985, 0.8448], ["O", 0.7043, 0.3673, 0.8383], ["O", 0.9781, 0.0065, 0.6482], ["O", 0.1377, 0.3155, 0.9641], ["Sm", 0.2698, 0.4755, 0.7281], ["O", 0.5186, 0.5036, 0.9616], ["O", 0.5156, 0.1361, 0.7641], ["O", 0.5093, 0.6852, 0.7199], ["O", 0.413, 0.1722, 0.8997], ["O", 0.6876, 0.5824, 0.7321], ["O", 0.5018, 0.9726, 0.7147], ["O", 0.3547, 0.0849, 0.8407], ["O", 0.4884, 0.4297, 0.8332], ["O", 0.3343, 0.1594, 0.6474], ["Si", 0.5355, 0.006, 0.75], ["O", 0.7092, 0.0683, 0.7593], ["O", 0.0626, 0.2572, 0.7094], ["Si", 0.9975, 0.6629, 0.9518], ["O", 0.8558, 0.6575, 0.9685], ["O", 0.0131, 0.5427, 0.6451], ["Si", 0.1055, 0.1, 0.8006], ["O", 0.87, 0.1366, 0.8813], ["O", 0.5139, 0.515, 0.6479], ["O", 0.0472, 0.796, 0.6946], ["O", 0.4832, 0.0144, 0.964], ["O", 0.0064, 0.525, 0.9638], ["O", 0.134, 0.9962, 0.8772], ["Sm", 0.4773, 0.1267, 0.6811], ["O", 0.4495, 0.664, 0.9046], ["Sm", 0.8506, 0.5312, 0.8778], ["Sm", 0.1978, 0.1993, 0.6797], ["O", 0.638, 0.538, 0.8994], ["O", 0.3114, 0.8496, 0.9089], ["Sm", 0.0395, 0.3245, 0.8574], ["O", 0.6142, 0.3045, 0.7102], ["O", 0.0051, 0.9228, 0.7447], ["O", 0.1702, 0.2294, 0.8249], ["O", 0.2002, 0.5714, 0.775], ["O", 0.9998, 0.6664, 0.7834], ["O", 0.9264, 0.385, 0.7535], ["Si", 0.7459, 0.97, 0.8783], ["O", 0.7226, 0.3225, 0.8983], ["O", 0.4589, 0.5221, 0.7653], ["Sm", 0.2811, 0.6935, 0.8729], ["O", 0.3385, 0.1754, 0.9615], ["Sm", 0.9652, 0.1371, 0.9318], ["Sm", 0.9119, 0.0781, 0.7406], ["O", 0.7545, 0.6292, 0.8335], ["Sm", 0.4824, 0.3175, 0.7456], ["Sm", 0.4913, 0.8015, 0.68], ["Sm", 0.6588, 0.5014, 0.6824], ["Si", 0.1806, 0.9989, 0.7447], ["Sm", 0.3079, 0.2567, 0.8682], ["O", 0.3375, 0.6681, 0.9627], ["O", 0.2912, 0.4749, 0.8578], ["Sm", 0.2411, 0.7832, 0.7948], ["O", 0.1275, 0.3147, 0.7693], ["O", 0.852, 0.6738, 0.6476], ["Si", 0.8289, 0.9987, 0.6609], ["O", 0.1548, 0.569, 0.7061], ["O", 0.5081, 0.987, 0.648], ["O", 0.4274, 0.7168, 0.8268], ["O", 0.8918, 0.5363, 0.6895], ["O", 0.1716, 0.2844, 0.9034], ["O", 0.7054, 0.346, 0.9672], ["O", 0.9906, 0.3781, 0.8107], ["Sm", 0.738, 0.273, 0.7893], ["O", 0.5874, 0.9559, 0.8832], ["O", 0.676, 0.1067, 0.8245], ["Sm", 0.5589, 0.6397, 0.8635], ["Sm", 0.3169, 0.4765, 0.9361], ["O", 0.2798, 0.1001, 0.7177], ["Sm", 0.8825, 0.7739, 0.7918], ["Sm", 0.5762, 0.1496, 0.8655], ["O", 0.6563, 0.322, 0.6489], ["Sm", 0.7335, 0.7114, 0.9352], ["O", 0.2225, 0.8779, 0.752], ["O", 0.1438, 0.8132, 0.6458], ["O", 0.7986, 0.9836, 0.6956], ["Sm", 0.321, 0.4783, 0.8065], ["O", 0.7739, 0.9013, 0.9085], ["O", 0.6544, 0.8228, 0.9648], ["Si", 0.1913, 0.9549, 0.8475], ["O", 0.3355, 0.6695, 0.6472], ["O", 0.9648, 0.6914, 0.9184], ["O", 0.9969, 0.9813, 0.9615], ["O", 0.1461, 0.3371, 0.6488], ["Si", 0.0002, 0.6872, 0.6659], ["O", 0.6872, 0.8546, 0.6463], ["O", 0.7361, 0.8731, 0.8498], ["Sm", 0.0226, 0.6506, 0.7315], ["O", 0.9359, 0.0331, 0.7926], ["O", 0.6525, 0.4361, 0.7867], ["O", 0.8193, 0.1502, 0.9632]]}, "definitions": "The barrier for holes is the channel's valence edge less the insulator's, and that for electrons is the insulator's conduction edge less the channel's. By our own rule, the glass's valence edge passes over one filled level for every 20 anions, which in oxides usually puts it 0.2 to 0.7 eV under the highest, and with nitrogen can put it further. Its conduction edge passes over up to as many empty levels that are spread over fewer than ten atoms.", "run_times": ["r²SCAN and HSE06 on the channel's crystal in our DFT code (8 atoms): 8 s on 16 vCPUs (Intel Xeon).", "melt, quench and vibrations of the glass with PET-MAD, 6 runs (98 atoms): 965 to 2,039 s each on 4 vCPUs (AMD EPYC, Intel Xeon).", "r²SCAN relaxation of the glass in our DFT code, 6 runs (98 atoms): 148 to 1,023 s each on 16 vCPUs (Intel Xeon).", "levels of the glass in our DFT code, once with HSE06 and twice with dielectric-dependent PBE0, 6 runs (98 atoms): 251 to 638 s each on 16 vCPUs (Intel Xeon).", "melt and quench of the insulator on the channel with PET-MAD, 10 runs (278 atoms): 823 to 2,029 s each on 16 vCPUs (AMD EPYC, Intel Xeon).", "r²SCAN relaxation of the stack in our DFT code, 10 runs (374 atoms): 211 to 710 s each on 16 vCPUs (Intel Xeon)."]}